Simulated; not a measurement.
{"material": "amorphous Sn₄₂Mg₃₀Zr₂₀Zn₈ oxide", "family": "amorphous oxide semiconductors", "design": {"base": "Sn", "second": "Mg", "second_percent": 30, "third": "Zn", "third_percent": 8, "fourth": "Zr", "fourth_percent": 20}, "nominal_atomic_percent": {"Mg": 11.45, "O": 61.83, "Sn": 16.03, "Zn": 3.05, "Zr": 7.63}, "method": "One cell of this glass, which learned potentials quenched from the melt and DFT then relaxed. One cell's values scatter about the glass's. Springs kept the hot anions from pairing. So fast a quench leaves more disorder than a real glass has, and the composition may really crystallise or unmix. VASP then calculated the cells in r²SCAN+rVV10 at one k-point, without spin. A cell counts as relaxed if no force is over 0.15 eV/Å. A learned potential proposes how the ions follow a strain or a field, and directions in which it slides are pinned. That can leave one cell's modulus a fifth too high. The moduli are Voigt's averages, an upper bound. Neighbours are counted within 1.32 times the cation's usual distance to its three nearest anions, and their means are over the cations. The mean bond length averages each kind of bond's median. The formation energy is from the elements' crystals and molecules, whose runs had their own cutoff and k-meshes, with no correction. The electrons' responses are plain r²SCAN's. The spectrum is of independent electrons on a finer mesh, with the empty bands raised by HSE06's shift. Tauc's line is fitted where α is 30,000 to 200,000 per cm, and no gap is given where it ends well below the cells' lowest transitions. The index is at 633 nm, from ε∞ in a finite field, with that spectrum's dispersion.", "check_against_measurements": {"summary": "Against measurements on dense films and bulk glasses of oxides and oxynitrides, this method's mean error, and its root-mean-square error in a change, were: density 1% low and 5% (45 cases); Young's modulus 18% low and 21% (29 cases); index 1% high and 3% (34 cases); dielectric constant κ 3% low and 37% (76 cases); Tauc gap 13% low and 23% (31 cases, and 1 with no value). Over amorphous materials of all sorts, they were 1% high and 2% for 50 bond lengths, and 1% high and 13% for 53 coordination numbers. No formation energy or thermal conductivity was compared.", "properties": {"density": {"bar": "met", "least_change_taken_as_resolved": "12%"}, "Young's modulus": {"bar": "missed, with an error in a change of 21% (23% among films), against a bar of 11% and 64% for predicting no change", "least_change_taken_as_resolved": "26%"}, "refractive index": {"bar": "missed, with an error in a change of 4.1% among films, against a bar of 3.5% and 19% for predicting no change", "least_change_taken_as_resolved": "7%"}, "dielectric constant κ": {"bar": "missed, with an error in a change of 37% (45% among films), against a bar of 15% and 90% for predicting no change", "least_change_taken_as_resolved": "57%"}, "mean bond length": {"bar": "missed, with an error in a change of 2.7% among films, against a bar of 2% and 22% for predicting no change", "least_change_taken_as_resolved": "4%"}, "mean coordination number": {"bar": "missed, with an error in a change of 13% (15% among films), against a bar of 10% and 69% for predicting no change", "least_change_taken_as_resolved": "17%"}}}, "atoms_in_the_cell": {"Mg": 12, "O": 63, "Sn": 16, "Zn": 3, "Zr": 8}, "density_g_per_cm3": 5.454, "youngs_modulus_gpa": 130.304, "mean_coordination": 5.615, "mean_bond_length_angstrom": 2.065, "formation_energy_ev_per_atom": -2.464, "static_dielectric_constant": 15.309, "refractive_index": 1.994, "tauc_gap_ev": 3.529, "bulk_modulus_gpa": 118.419, "shear_modulus_gpa": 49.485, "electronic_dielectric_constant": 3.837, "hse06_gap_between_levels_at_gamma_ev": 3.222, "failures": [], "structure_from_the_learned_potential": {"cubic_cell_side_angstrom": 10.793, "positions_angstrom": {"Mg": [[9.784, 1.948, 2.616], [6.664, 5.523, 6.925], [3.634, 0.339, 0.968], [2.936, 9.01, 6.627], [6.888, 1.384, 0.013], [3.454, 6.387, 9.337], [3.997, 3.617, 0.859], [9.565, 5.216, 3.136], [4.415, 4.096, 4.154], [5.521, 10.631, 8.755], [1.051, 4.084, 8.576], [9.645, 3.678, 0.383]], "O": [[4.819, 9.298, 7.489], [8.846, 3.584, 2.193], [9.888, 5.795, 0.654], [9.85, 9.675, 4.089], [6.188, 2.143, 1.668], [8.099, 3.017, 10.105], [4.075, 0.202, 3.187], [0.773, 3.927, 10.513], [1.414, 4.306, 6.375], [8.191, 9.643, 6.51], [3.12, 5.372, 0.363], [10.762, 5.777, 8.247], [10.196, 4.083, 4.666], [7.613, 8.394, 4.061], [2.489, 7.154, 7.518], [9.997, 6.912, 4.01], [7.657, 8.026, 1.063], [1.454, 7.427, 10.226], [3.041, 2.698, 4.111], [6.354, 9.954, 2.333], [0.643, 1.93, 3.619], [7.313, 0.734, 8.868], [4.918, 6.063, 7.839], [8.231, 10.642, 0.541], [4.304, 3.546, 6.497], [1.999, 2.045, 8.778], [4.917, 7.379, 10.346], [2.42, 0.214, 5.974], [5.087, 7.483, 2.447], [3.596, 9.162, 1.145], [4.893, 4.558, 2.304], [5.325, 5.541, 5.239], [4.903, 8.517, 4.767], [4.915, 1.357, 7.686], [5.036, 3.271, 10.004], [1.745, 10.026, 2.88], [1.805, 10.731, 10.691], [10.616, 8.023, 6.355], [8.051, 1.851, 6.324], [10.291, 1.778, 0.763], [7.494, 5.585, 3.416], [1.765, 7.474, 2.188], [10.623, 0.867, 6.028], [6.846, 7.47, 6.313], [0.726, 4.724, 2.482], [6.971, 5.319, 0.591], [2.889, 4.647, 8.484], [2.826, 5.325, 4.513], [9.605, 8.26, 9.406], [2.892, 2.113, 1.074], [6.205, 0.377, 5.241], [10.386, 8.914, 1.643], [8.551, 5.736, 6.215], [9.954, 0.58, 8.678], [6.825, 9.033, 9.436], [10.164, 3.233, 7.838], [6.021, 2.778, 4.261], [6.881, 3.613, 7.642], [7.47, 6.122, 8.917], [1.434, 9.517, 8.037], [8.278, 0.761, 3.337], [5.239, 0.059, 10.665], [2.317, 8.378, 4.784]], "Sn": [[0.579, 7.672, 8.23], [2.266, 0.867, 4.068], [8.499, 2.273, 8.272], [6.024, 2.326, 6.252], [6.162, 6.924, 4.083], [10.207, 4.763, 6.523], [1.452, 9.009, 0.807], [3.909, 2.936, 8.411], [1.39, 3.887, 4.219], [8.821, 7.661, 5.61], [8.426, 6.762, 10.514], [8.627, 10.043, 9.464], [1.261, 1.905, 0.035], [6.066, 0.931, 3.253], [1.214, 5.729, 0.849], [6.175, 9.34, 6.054]], "Zn": [[6.639, 4.384, 9.601], [5.942, 7.513, 8.563], [4.818, 6.137, 1.094]], "Zr": [[6.91, 4.094, 2.194], [0.554, 8.336, 3.798], [8.937, 0.32, 5.3], [5.751, 8.964, 0.567], [8.529, 9.521, 2.309], [3.368, 5.525, 6.497], [1.012, 0.563, 7.536], [3.591, 8.803, 3.212]]}}, "structure_relaxed_by_dft": {"cubic_cell_side_angstrom": 10.789, "positions_angstrom": {"Mg": [[9.776, 1.946, 2.617], [6.667, 5.529, 6.924], [3.633, 0.346, 0.963], [2.924, 9.014, 6.641], [6.892, 1.383, 0.008], [3.451, 6.38, 9.334], [3.988, 3.608, 0.851], [9.549, 5.205, 3.149], [4.411, 4.094, 4.153], [5.516, 10.637, 8.752], [1.05, 4.075, 8.574], [9.636, 3.673, 0.384]], "O": [[4.812, 9.288, 7.502], [8.838, 3.581, 2.197], [9.887, 5.792, 0.656], [9.85, 9.65, 4.098], [6.193, 2.141, 1.665], [8.096, 3.015, 10.094], [4.077, 0.216, 3.193], [0.766, 3.92, 10.508], [1.421, 4.308, 6.371], [8.194, 9.637, 6.535], [3.099, 5.361, 0.357], [10.758, 5.771, 8.253], [10.185, 4.081, 4.671], [7.632, 8.388, 4.037], [2.483, 7.153, 7.513], [10.0, 6.901, 4.004], [7.655, 8.015, 1.064], [1.449, 7.42, 10.221], [3.04, 2.696, 4.117], [6.341, 9.946, 2.33], [0.637, 1.928, 3.624], [7.312, 0.734, 8.854], [4.92, 6.06, 7.838], [8.216, 10.623, 0.526], [4.306, 3.546, 6.483], [2.002, 2.044, 8.774], [4.899, 7.379, 10.355], [2.422, 0.22, 5.979], [5.085, 7.483, 2.454], [3.591, 9.165, 1.152], [4.883, 4.551, 2.296], [5.307, 5.548, 5.236], [4.932, 8.548, 4.758], [4.916, 1.358, 7.674], [5.032, 3.266, 9.998], [1.754, 10.02, 2.898], [1.806, 10.726, 10.689], [10.622, 8.005, 6.35], [8.05, 1.85, 6.315], [10.279, 1.774, 0.768], [7.486, 5.58, 3.426], [1.752, 7.458, 2.178], [10.616, 0.862, 6.022], [6.844, 7.463, 6.274], [0.713, 4.718, 2.481], [6.999, 5.312, 0.582], [2.887, 4.648, 8.472], [2.818, 5.323, 4.5], [9.605, 8.25, 9.403], [2.877, 2.11, 1.082], [6.211, 0.377, 5.243], [10.393, 8.93, 1.636], [8.555, 5.743, 6.223], [9.963, 0.582, 8.681], [6.824, 9.031, 9.424], [10.168, 3.222, 7.821], [6.022, 2.783, 4.254], [6.882, 3.622, 7.631], [7.467, 6.128, 8.901], [1.42, 9.516, 8.037], [8.274, 0.747, 3.331], [5.238, 0.059, 10.66], [2.336, 8.363, 4.793]], "Sn": [[0.575, 7.667, 8.233], [2.263, 0.873, 4.07], [8.498, 2.274, 8.262], [6.029, 2.332, 6.241], [6.164, 6.929, 4.089], [10.21, 4.767, 6.524], [1.461, 9.002, 0.803], [3.906, 2.936, 8.399], [1.38, 3.885, 4.215], [8.83, 7.655, 5.591], [8.423, 6.751, 10.507], [8.629, 10.034, 9.441], [1.249, 1.9, 0.03], [6.069, 0.931, 3.252], [1.2, 5.731, 0.851], [6.178, 9.346, 6.078]], "Zn": [[6.632, 4.393, 9.59], [5.929, 7.508, 8.575], [4.742, 6.149, 1.123]], "Zr": [[6.903, 4.096, 2.188], [0.572, 8.322, 3.801], [8.935, 0.309, 5.296], [5.755, 8.964, 0.562], [8.531, 9.505, 2.303], [3.364, 5.527, 6.489], [1.014, 0.572, 7.535], [3.609, 8.819, 3.223]]}}, "run_times": ["melt and quench on the learned potential PET-MAD-S 1.6 (with VASP's single points, to correct its pressure), 6 runs (97 to 102 atoms): 2,525 to 5,824 s each on 16 vCPUs (AMD EPYC, Intel Xeon).", "r²SCAN+rVV10 relaxation in VASP, 6 runs (97 to 102 atoms): 486 to 994 s each on 16 vCPUs (AMD EPYC, Intel Xeon).", "r²SCAN response to a field in VASP, 4 runs (99 to 102 atoms): 945 to 2,683 s each on 16 vCPUs (AMD EPYC, Intel Xeon).", "r²SCAN+rVV10 force constants in VASP, 4 runs (99 to 102 atoms): 1,162 to 1,701 s each on 16 vCPUs (AMD EPYC, Intel Xeon).", "r²SCAN+rVV10 elastic constants in VASP, 6 runs (97 to 102 atoms): 1,753 to 2,864 s each on 16 vCPUs (AMD EPYC, Intel Xeon).", "HSE06 levels in VASP, 4 runs (99 to 102 atoms): 178 to 342 s each on 16 vCPUs (AMD EPYC, Intel Xeon).", "r²SCAN optical spectrum in VASP, 4 runs (99 to 102 atoms): 1,201 to 2,157 s each on 16 vCPUs (AMD EPYC, Intel Xeon)."]}